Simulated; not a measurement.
{"formula": "Mg4CoO5", "space_group": "P-1", "property": "magnetic ground state among collinear orders", "method": {"name": "r²SCAN+U (U = 2.3 eV on Co)", "program": "dft", "known_error": "On oxides and halides with a U in our tests, it told rightly whether a magnet has a net moment or is an antiferromagnet in 158 of 184, missed measured ordered moments by 0.3 μB on average, and gave an order to 10 of 11 that really have none. Its competing phases and elements may have used any of our builds. Put on one zero, their energies agreed within 0.13 meV per atom in nine of ten, but about one magnetic run in fifty ended in another state."}, "notes": ["The moments are spins alone, and a site's is that within a sphere whose radius is about 0.4 of its atom's shortest bond.", "A label such as O1 counts that element's sites, in the structure's order.", "In our tests on oxides, the gap in r²SCAN with a U missed measured ones by 0.5 eV on average, and was about as often too wide as too narrow."], "caution": "Some of these results are doubtful; see the notes after them.", "values": {"magnetic_order": "antiferromagnetic", "kind_of_order_is_decided_in_this_method": true, "net_moment_μB_per_formula_unit": 0.0, "site_moments_μB": {"Co": [2.61, -2.61], "O1": [0.04, -0.04], "O2": [0.04, -0.04], "O3": [0.04, -0.04], "O4": [0.08, -0.08], "O5": [0.04, -0.04]}, "list_of_orders": [{"order": "the ground state's order (spins opposed in none of the Co–Co pairs at 2.98 Å, 3/7 at 5.16 Å and all at 5.96 Å)", "energy_meV_per_magnetic_atom": -0.8}, {"order": "spins opposed in none of the Co–Co pairs at 2.98 Å, 6/7 at 5.16 Å and all at 5.96 Å", "energy_meV_per_magnetic_atom": -0.7}, {"order": "spins opposed in none of the Co–Co pairs at 2.98 Å, 3/7 at 5.16 Å and 2/3 at 5.96 Å", "energy_meV_per_magnetic_atom": -0.6}, {"order": "spins opposed in none of the Co–Co pairs at 2.98 Å, 6/7 at 5.16 Å and 2/3 at 5.96 Å", "energy_meV_per_magnetic_atom": -0.5}, {"order": "parallel spins", "energy_meV_per_magnetic_atom": 0}, {"order": "spins opposed in all of the Co–Co pairs at 2.98 Å, 3/7 at 5.16 Å and all at 5.96 Å", "energy_meV_per_magnetic_atom": 5.5}]}, "structure": {"cell": {"a": 5.16, "b": 5.165, "c": 7.892, "alpha": 109.11, "beta": 102.65, "gamma": 99.5}, "sites": [["Mg", "1a", 0, 0, 0], ["Mg", "1f", 0.5, 0, 0.5], ["Mg", "2i", 0.1019, 0.2017, 0.6999], ["Mg", "2i", 0.2, 0.4002, 0.4], ["Mg", "2i", 0.3011, 0.6039, 0.1001], ["Co", "2i", 0.4, 0.7997, 0.8], ["O", "2i", 0.0457, 0.5986, 0.8507], ["O", "2i", 0.147, 0.799, 0.5468], ["O", "2i", 0.2454, 0.9982, 0.2502], ["O", "2i", 0.3474, 0.205, 0.9489], ["O", "2i", 0.4505, 0.3942, 0.6477]], "relaxed_in": "r²SCAN+U (U = 2.3 eV on Co)", "starting_structure": "a calculated one from the Open Quantum Materials Database"}, "ground_state": {"method": "r²SCAN+U", "program": "dft", "energy_above_hull_meV_per_atom": 2}, "notes_on_the_results": {"notes": ["By their coarse meshes of k-points, the list's energies can be several meV off.", "Spins are parallel out to 2.98 Å, and opposed in 3/7 of the Co–Co pairs at 5.16 Å and in all at 5.96 Å. The spins form (101) layers 1.4 to 2.1 Å apart, two up and two down.", "This is the lowest state found from 18 collinear starts. The list's distances and energies, per Co, are from rougher runs with fewer k-points, on the structure relaxed from parallel spins. With the full k-points, and relaxed only where that promised a gain, this state lies 0.8 meV per Co below parallel spins. Relaxing this order promised next to no gain, so its structure is the one to which the parallel start relaxed. The list leaves out further states, from −0.5 up.", "The electrons with a U may settle in several states, and this is the lowest that a search found in this cell."]}}